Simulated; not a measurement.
{"formula": "KIn(TeO3)2", "space_group": "Pnma", "property": "formation and cohesive energy", "units": {"formation energy": "eV per atom", "cohesive energy": "eV per atom"}, "notes": ["The measured volume is a single paper's, mostly at room temperature, and other papers' can differ from it by 1 or 2%.", "These energies are for 0 K, without zero-point motion, and without spin–orbit coupling unless their method names it.", "The starting structure is a measured one from the Crystallography Open Database, with 40 atoms in the primitive cell.", "A method without structure_from relaxed the crystal itself. Its time sums all of its runs on this crystal, with any search of magnetic orders. A method with structure_from starts from that ground state, whose runs its time leaves out, and so does one with relaxed_again_from, which then relaxes the crystal by its own method. Runs on elements and free atoms, which many crystals share, are mostly left out too. Machines differ, so like runs' times can differ severalfold. K-points are counted before symmetry."], "calculated": {"the local density approximation": [{"method": "LDA", "program": "our DFT code", "notes": ["Its PAW files were made for PBE, and in tests two programs' LDA formation energies typically differed by 0.01 eV per atom, and by 0.02 in oxides."], "values": {"formation energy": -1.596}, "volume_above_measured_percent": -8.3, "vCPU_hours": 1.1, "longest_run": "Our DFT code, LDA relaxation (40 atoms, 16 k-points, 9 steps): 2.4 min on 16 vCPUs (Intel Xeon)"}], "GGAs": [{"method": "BLYP", "program": "our DFT code", "values": {"formation energy": -1.331}, "volume_above_measured_percent": 15.5, "vCPU_hours": 0.53, "longest_run": "Our DFT code, BLYP single point (40 atoms, 60 k-points): 50 s on 16 vCPUs (AMD EPYC)"}, {"method": "PBE", "program": "VASP 6.6.1", "values": {"formation energy": -1.334}, "volume_above_measured_percent": 8.8}, {"method": "PBE", "program": "our DFT code", "values": {"formation energy": -1.322}, "volume_above_measured_percent": 9.1, "vCPU_hours": 0.32, "longest_run": "Our DFT code, PBE single point (40 atoms, 18 k-points, spin-polarised): 47 s on 4 vCPUs (AMD EPYC)"}, {"method": "PBEsol", "program": "our DFT code", "values": {"formation energy": -1.381}, "volume_above_measured_percent": -0.5, "vCPU_hours": 0.26, "longest_run": "Our DFT code, PBEsol single point (40 atoms, 18 k-points, spin-polarised): 45 s on 4 vCPUs (AMD EPYC)"}, {"method": "PBEsol", "program": "VASP 6.6.1", "values": {"formation energy": -1.393}, "volume_above_measured_percent": -0.9}, {"method": "revPBE", "program": "our DFT code", "values": {"formation energy": -1.206}, "volume_above_measured_percent": 16.1, "vCPU_hours": 0.37, "longest_run": "Our DFT code, revPBE single point (40 atoms, 18 k-points, spin-polarised): 46 s on 4 vCPUs (AMD EPYC)"}, {"method": "RPBE", "program": "our DFT code", "values": {"formation energy": -1.201}, "volume_above_measured_percent": 18.0, "vCPU_hours": 0.38, "longest_run": "Our DFT code, RPBE single point (40 atoms, 18 k-points, spin-polarised): 49 s on 4 vCPUs (AMD EPYC)"}], "GGAs with dispersion forces": [{"method": "BEEF-vdW", "program": "VASP 6.6.1", "values": {"formation energy": -1.371}, "volume_above_measured_percent": 10.2}, {"method": "optB86b-vdW", "program": "VASP 6.6.1", "values": {"formation energy": -1.465}, "volume_above_measured_percent": -0.7}, {"method": "optB88-vdW", "program": "VASP 6.6.1", "values": {"formation energy": -1.509}, "volume_above_measured_percent": 0.8}, {"method": "PBE+D3", "program": "our DFT code", "values": {"formation energy": -1.385}, "volume_above_measured_percent": 1.2, "vCPU_hours": 0.25, "longest_run": "Our DFT code, PBE+D3 single point (40 atoms, 18 k-points, spin-polarised): 44 s on 4 vCPUs (AMD EPYC)"}, {"method": "rev-vdW-DF2", "program": "VASP 6.6.1", "values": {"formation energy": -1.447}, "volume_above_measured_percent": 0.2}, {"method": "revPBE+D3", "program": "our DFT code", "values": {"formation energy": -1.323}, "volume_above_measured_percent": 1.0, "vCPU_hours": 0.29, "longest_run": "Our DFT code, revPBE+D3 single point (40 atoms, 18 k-points, spin-polarised): 46 s on 4 vCPUs (AMD EPYC)"}, {"method": "rVV10", "program": "VASP 6.6.1", "values": {"formation energy": -1.477}, "volume_above_measured_percent": 2.7}, {"method": "vdW-DF-cx", "program": "VASP 6.6.1", "values": {"formation energy": -1.415}, "volume_above_measured_percent": -2.0}, {"method": "vdW-DF2", "program": "VASP 6.6.1", "values": {"formation energy": -1.501}, "volume_above_measured_percent": 10.8}, {"method": "vdW-DF3-opt2", "program": "VASP 6.6.1", "values": {"formation energy": -1.478}, "volume_above_measured_percent": -1.3}], "meta-GGAs": [{"method": "LAK", "program": "VASP 6.6.1", "values": {"formation energy": -1.592}, "volume_above_measured_percent": 4.7}, {"method": "MS2", "program": "VASP 6.6.1", "values": {"formation energy": -1.425}, "volume_above_measured_percent": 1.3}, {"method": "revTPSS", "program": "VASP 6.6.1", "notes": ["In our tests this functional took one or more elements, which it isn't run on, to energies that seem too low by over 0.1 eV per atom. A compound could do the same."], "values": {"formation energy": -1.363}, "volume_above_measured_percent": 1.5}, {"method": "r²SCAN", "program": "our DFT code", "values": {"formation energy": -1.492, "cohesive energy": 3.98}, "volume_above_measured_percent": 1.7, "vCPU_hours": 0.33, "longest_run": "Our DFT code, r²SCAN single point with band energies (40 atoms, 18 k-points, bands at 80 k-points): 24 s on 16 vCPUs (AMD EPYC)"}, {"method": "r²SCAN", "program": "VASP 6.6.1", "values": {"formation energy": -1.51, "cohesive energy": 3.97}, "volume_above_measured_percent": 1.8}, {"method": "r²SCAN+D3", "program": "our DFT code", "values": {"formation energy": -1.53}, "volume_above_measured_percent": -1.5, "vCPU_hours": 0.37, "longest_run": "Our DFT code, r²SCAN+D3 relaxation (40 atoms, 18 k-points, 8 steps): 22 s on 16 vCPUs (Intel Xeon)"}, {"method": "r²SCAN+D4", "program": "our DFT code", "values": {"formation energy": -1.529}, "volume_above_measured_percent": -0.8, "vCPU_hours": 0.28, "longest_run": "Our DFT code, r²SCAN+D4 single point with band energies (40 atoms, 16 k-points, bands at 4 k-points): 23 s on 4 vCPUs (AMD EPYC)"}, {"method": "r²SCAN+rVV10", "program": "our DFT code", "values": {"formation energy": -1.545, "cohesive energy": 4.11}, "volume_above_measured_percent": -2.4, "vCPU_hours": 0.41, "longest_run": "Our DFT code, r²SCAN+rVV10 single point with band energies (40 atoms, 16 k-points, bands at 58 k-points): 24 s on 16 vCPUs (AMD EPYC)"}, {"method": "SCAN", "program": "VASP 6.6.1", "values": {"formation energy": -1.51}, "volume_above_measured_percent": 0.3}, {"method": "r²SCAN+rVV10, corrected for spin–orbit coupling", "program": "our DFT code", "structure_from": "r²SCAN+rVV10", "spin_orbit_shift_from": {"formation energy": "r²SCAN+rVV10+SOC in our DFT code"}, "values": {"formation energy": -1.534}, "vCPU_hours": 0.14, "longest_run": "Our DFT code, r²SCAN+rVV10+SOC single point with band energies (40 atoms, 12 k-points, bands at 13 k-points): 32 s on 16 vCPUs (AMD EPYC)"}, {"method": "r²SCAN, corrected for spin–orbit coupling", "program": "our DFT code", "structure_from": "r²SCAN", "spin_orbit_shift_from": {"formation energy": "r²SCAN+SOC in our DFT code"}, "values": {"formation energy": -1.481}, "vCPU_hours": 0.16, "longest_run": "Our DFT code, r²SCAN+SOC single point with band energies (40 atoms, 12 k-points, bands at 13 k-points): 37 s on 16 vCPUs (AMD EPYC)"}], "hybrid functionals": [{"method": "B3LYP", "program": "our DFT code", "values": {"formation energy": -1.385}, "volume_above_measured_percent": 10.1, "vCPU_hours": 1.1, "longest_run": "Our DFT code, B3LYP relaxation (40 atoms, 6 k-points, 8 steps): 2.3 min on 16 vCPUs (AMD EPYC)"}, {"method": "HSE06", "program": "our DFT code", "values": {"formation energy": -1.337}, "volume_above_measured_percent": 5.0, "vCPU_hours": 1.4, "longest_run": "Our DFT code, HSE06 relaxation (40 atoms, 6 k-points, 7 steps): 1.9 min on 16 vCPUs (AMD EPYC)"}, {"method": "HSE06", "program": "VASP 6.6.1", "values": {"formation energy": -1.36}, "volume_above_measured_percent": 4.2}, {"method": "HSE06+D3", "program": "our DFT code", "values": {"formation energy": -1.405}, "volume_above_measured_percent": -3.7, "vCPU_hours": 1.7, "longest_run": "Our DFT code, r²SCAN+rVV10 single point (40 atoms, 105 k-points): 2.5 min on 16 vCPUs (Intel Xeon)"}, {"method": "HSEsol", "program": "our DFT code", "values": {"formation energy": -1.395}, "volume_above_measured_percent": -1.7, "vCPU_hours": 5.3, "longest_run": "Our DFT code, HSEsol relaxation (40 atoms, 6 k-points, 7 steps): 12 min on 16 vCPUs (Intel Xeon)"}, {"method": "PBE0", "program": "our DFT code", "values": {"formation energy": -1.351}, "volume_above_measured_percent": 4.6, "vCPU_hours": 1.4, "longest_run": "Our DFT code, PBE0 relaxation (40 atoms, 6 k-points, 7 steps): 97 s on 16 vCPUs (AMD EPYC)"}, {"method": "r²SCAN0", "program": "our DFT code", "values": {"formation energy": -1.461}, "volume_above_measured_percent": 0.2, "vCPU_hours": 1.5, "longest_run": "Our DFT code, r²SCAN0 relaxation (40 atoms, 6 k-points, 7 steps): 2.2 min on 16 vCPUs (AMD EPYC)"}, {"method": "r²SCANh", "program": "our DFT code", "values": {"formation energy": -1.479}, "volume_above_measured_percent": 1.1, "vCPU_hours": 0.78, "longest_run": "Our DFT code, r²SCANh relaxation (40 atoms, 6 k-points, 6 steps): 51 s on 16 vCPUs (AMD EPYC)"}, {"method": "HSE06, corrected for spin–orbit coupling", "program": "our DFT code", "structure_from": "HSE06", "spin_orbit_shift_from": {"formation energy": "r²SCAN+SOC in our DFT code"}, "values": {"formation energy": -1.325}, "vCPU_hours": 1.6, "longest_run": "Our DFT code, HSE06+SOC single point (40 atoms, 8 k-points): 2.7 min on 32 vCPUs (Intel Xeon)"}]}, "without_a_value": [{"methods": ["AM05 in VASP"], "why": "It ran, and gave no value of this that we count. Its report says: Elemental O couldn't be calculated in AM05, so there is no formation energy."}, {"methods": ["r²SCAN in ABINIT"]}, {"methods": ["r²SCAN-L in VASP"], "why": "Our set-up doesn't run it."}, {"methods": ["OFR2 in VASP"], "why": "Our set-up doesn't run it."}], "notes_on_the_results": {"notes_on_several_methods": [{"methods": ["PBE+D3", "revPBE+D3", "rVV10", "r²SCAN+D3", "r²SCAN+D4", "HSE06+D3"], "note": "Its formation energy is from bcc K (space group Im-3m), fcc In (space group Fm-3m, not its usual form), trigonal Te (space group P3_121) and O₂ molecules."}]}}